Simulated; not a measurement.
{"formula": "Eu2O2(SO4)", "space_group": "C2/c", "property": "Mössbauer parameters", "of": {"nucleus": "151Eu"}, "method": {"name": "r²SCAN", "program": "dft", "known_error": "In our tests its isomer shifts missed 26 measured ones by 1.3 mm/s on average, of a range of 14."}, "notes": ["The parameters are for atoms at rest. Velocities are for the γ ray of 21.54 keV. The coupling is eQVzz, for the ground level's tabulated quadrupole moment Q of +903 mb (Stone, IAEA, INDC(NDS)-0833, 2021).", "The isomer shift is against EuF₃, from the density at the nucleus by a straight line that is fitted to the measured shifts of 26 sites. It spreads the shifts of Eu(II) about half as widely again as they are measured. For Eu(III) it has held only in oxides and a fluoride. Beside Cl and Br, r²SCAN left that ion partly divalent, and its shift 4 mm/s too low. We haven't compared this nucleus's calculated couplings with measured ones.", "Spin–orbit coupling is left out, which can move the gradients at and beside Eu. In our tests it moved some heavy elements' by next to nothing, and Bi's in Bi₂Se₃ by over half.", "The gradients are those of the magnetic state, whose order, uneven filling of the orbitals or slight distortion can give a site a gradient or an asymmetry that the structure's symmetry forbids.", "In a metal, Eu that is really trivalent or of intermediate valence can come out too nearly divalent, with a shift that is several mm/s too low.", "The remaining notes are on the crystal's structure and ground state.", "r²SCAN can make the volume of a compound of divalent Eu 5% too small. It also binds trivalent Eu too weakly, by about 0.6 eV for each Eu atom beyond its usual error, in our test against measurement.", "r²SCAN can choose the wrong magnetic order in a metal."], "caution": "The crystal's structure or ground state is in some doubt; see the notes after the results.", "values": {"sites": {"Eu": {"isomer_shift_mm_per_s": 0.7, "quadrupole_coupling_mm_per_s": null}}}, "structure": {"cell": {"a": 13.846, "b": 4.181, "c": 8.109, "beta": 107.41}, "sites": [["Eu", "8f", 0.1682, 0.0098, 0.0835], ["S", "4e", 0, 0.4477, 0.25], ["O", "8f", 0.0008, 0.2378, 0.3984], ["O", "8f", 0.0921, 0.3543, 0.7955], ["O", "8f", 0.2459, 0.4813, 0.6229]], "relaxed_in": "r²SCAN", "starting_structure": "a measured one from the Crystallography Open Database"}, "ground_state": {"method": "r²SCAN", "program": "dft", "energy_above_hull_meV_per_atom": 0, "magnetic_order": "ferromagnetic", "kind_of_order_is_decided_in_this_method": false}, "notes_on_the_results": {"notes": ["At Eu the calculation gives a quadrupole coupling eQVzz of +7.83 mm/s, from Vzz = +6.23 at 64° to its shortest bond (to O) and η = 0.50, with Vzz in 10²¹ V/m².", "No quadrupole coupling is given as a value, since the f shell isn't half full, and this calculation can't be relied on for which of its orbitals are filled.", "No hyperfine field is given, since in our tests at Eu and Gd its contact part was 3 to 8 times the whole measured field.", "The remaining notes are on the crystal's structure and ground state.", "Its Eu has a moment of about 6 μB, which marks it as trivalent, or nearly so. The real trivalent ion has no moment in its ground state, since its orbital moment, which is left out here, cancels its spin. r²SCAN also puts its one empty majority-spin 4f level at or just above the Fermi level, which closes any real gap or makes it far too narrow.", "The magnetic order is undecided, since the lowest states are too close to rank with confidence.", "r²SCAN puts europium's filled 4f states too high, which often closes a gap, and then makes its magnetic order unreliable. In that functional the crystal's electrons nearly fill whole bands, so the real one may well be a semiconductor."]}, "run_times": {"this_property": ["r²SCAN single point with electric field gradients, 2 runs (18 atoms, spin-polarised): 2.1 min (432 k-points) and 4.3 min (972 k-points) on 16 vCPUs (AMD EPYC)."]}}